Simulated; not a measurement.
{"formula": "SrYAuTeSe2", "space_group": "Cmcm", "property": "effective masses", "method": {"name": "r²SCAN+rVV10 without spin–orbit coupling or phonons, as the bare bands' conductivity masses, averaged over each edge's carriers at 300 K", "program": "The DFT code and BoltzTraP2 26.3.1", "known_error": "In our tests against HSE06 with spin–orbit coupling, r²SCAN's mean masses were 8% off for the electrons of 12 semiconductors and 13% off for the holes of nine, which were mostly too light."}, "notes": ["A carrier's mass is the harmonic mean over directions.", "The distance to the next band is the least at one k-point, among the states within 0.1 eV of the edge.", "Spin–orbit coupling on its heavy atoms can change the masses markedly.", "Coordinates of k are in the reciprocal axes of the conventional cell.", "The remaining notes are on the crystal's structure and ground state.", "Without spin–orbit coupling, a narrow gap in r²SCAN+rVV10 of a compound of Sb, Te, Hg or Tl can be too wide as well as too narrow."], "values": {"electron_mass_mₑ": 0.81, "electron_masses_by_direction_mₑ": {"along a": 0.4, "along c": 1.5, "along b": 1.9}, "electron_density_of_states_mass_mₑ": 1.4, "effective_density_of_conduction_states_at_300_K_per_cm3": 4e+19, "conduction_bottom_at": "near k = (0, 0.67, 0)", "distance_to_the_next_conduction_band_eV": 0.0, "hole_mass_mₑ": 0.51, "hole_masses_by_direction_mₑ": {"along a": 0.21, "along c": 0.94, "along b": 7.7}, "hole_density_of_states_mass_mₑ": 1.0, "effective_density_of_valence_states_at_300_K_per_cm3": 2.5e+19, "valence_top_at": "zone-boundary point k = (0, 1, 0)", "distance_to_the_next_valence_band_eV": 0.1}, "structure": {"cell": {"a": 4.162, "b": 14.205, "c": 11.111}, "sites": [["Sr", "4c", 0, 0.2188, 0.25], ["Y", "4a", 0, 0, 0], ["Au", "4c", 0, 0.5288, 0.25], ["Te", "4c", 0, 0.8999, 0.25], ["Se", "8f", 0, 0.3648, 0.559]], "relaxed_in": "r²SCAN+rVV10", "starting_structure": "a calculated one from the Open Quantum Materials Database"}, "ground_state": {"method": "r²SCAN+rVV10", "program": "dft", "energy_above_hull_meV_per_atom": 110, "magnetic_order": "none"}, "run_times": {"this_property": ["r²SCAN+rVV10 single point with band energies, 6 runs (12 atoms, 40 k-points): from 9 s (bands at 42 k-points) to 26 s (bands at 320 k-points) on 16 vCPUs (AMD EPYC), summing to 1.9 min.", "r²SCAN+rVV10 single point with band energies (12 atoms, 40 k-points, bands at 1 k-point): 11 s on 4 vCPUs (AMD EPYC).", "BoltzTraP2, band interpolation and Boltzmann transport (12 atoms, 5 bands, 644 irreducible k-points): 12 s on 4 vCPUs (AMD EPYC).", "Together these used 32 vCPU-minutes."]}}